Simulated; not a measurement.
{"formula": "La2N2S", "space_group": "C2/c", "property": "lattice thermal conductivity", "of": {"temperature_K": 300}, "method": {"name": "the phonons' Boltzmann equation with three-phonon, four-phonon and isotope scattering, and wave-like tunnelling between branches, on forces from r²SCAN", "program": "The DFT code, phono3py 4.13 and FourPhonon 1.3, with our own scripts for the force constants", "known_error": "In our test of r²SCAN near 300 K on 44 crystals that are bonded in three dimensions, it lay typically 13% above single crystals' measured values and 50% above polycrystals', and one in ten was off by a factor of 2."}, "notes": ["The crystal is taken as perfectly ordered, and any mixing of its elements on one kind of site, as in a solid solution, would usually lower the conductivity, and greatly if their masses differ widely.", "The conductivity is a mean over directions, for the perfect lattice as it is at 0 K, whether or not that survives to this temperature.", "The force constants were fitted to the forces in 142 randomly displaced supercells, with Born charges found by perturbation theory with r²SCAN.", "The strongest bonds set the cubic forces' share, which says little of a loosely held atom.", "The carriers' medians are weighted by the heat that each mode carries, and that of the free path needn't be the product of the other two. These medians follow whichever modes still carry the heat, so more scattering can raise them.", "Branches are counted from the lowest at each wavevector.", "The phonons' mesh has 1,170 wavevectors, and a listed mode's share of the heat is that of all its equivalent wavevectors together. The modes nearest Γ also stand for the longer waves that the mesh misses, so their shares, and those of the lowest frequencies, depend on the mesh.", "Tunnelling between branches is in the conductivity, and is left out of the shares of the heat and of the medians.", "Wavevectors q are in the reciprocal axes of the conventional cell."], "structure": {"cell": {"a": 13.891, "b": 4.204, "c": 6.689, "beta": 101.44}, "sites": [["La", "8f", 0.1432, 0.2147, 0.146], ["N", "8f", 0.221, 0.366, 0.5303], ["S", "4e", 0, 0.7248, 0.25]], "relaxed_in": "r²SCAN", "starting_structure": "a calculated one from the Alexandria database"}, "values": {"conductivity_W_per_m_K": 3.4, "conductivity_by_axis_W_per_m_K": {"a": 3.1, "b": 3.4, "c": 3.5}, "principal_conductivities_W_per_m_K": [3.0, 3.4, 3.9], "isotopically_pure_conductivity_W_per_m_K": 3.4, "conductivity_in_100_nm_grains_W_per_m_K": 2.4, "conductivity_by_axis_within_one_100_nm_grain_W_per_m_K": {"a": 2.0, "b": 2.6, "c": 2.5}, "frequency_below_which_heat_is_carried_in_100_nm_grains_cm-1": {"50%": 68, "90%": 296}, "percent_of_heat_by_the_lowest_three_branches_in_100_nm_grains": 57, "lattice_thermal_diffusivity_mm2_per_s": 1.9, "isochoric_heat_capacity_MJ_per_m3_K": 1.82, "heat_carriers": {"median_free_path_nm": 30, "median_speed_km_per_s": 2.7, "median_lifetime_ps": 10, "percent_of_heat_capacity_that_carries_half_the_heat": 0.86}, "frequency_below_which_heat_is_carried_cm-1": {"50%": 52, "90%": 208}, "percent_of_heat_by_frequency_cm-1": {"0 to 50": 48, "50 to 100": 26, "100 to 150": 13, "150 to 200": 3, "200 to 250": 3, "250 to 300": 1, "300 to 350": 2, "over 350": 5}, "percent_of_heat_by_branch": {"1": 26, "2": 20, "3": 23, "4": 1, "5": 4, "6": 3, "7 to 30": 22}, "modes_that_carry_the_most_heat": [{"branch": 3, "at": "q = (1/5, 0, 0)", "equivalent_wavevectors": 2, "frequency_cm-1": 25, "speed_km_per_s": 5.2, "lifetime_ps": 110, "percent_of_heat": 5.3}, {"branch": 3, "at": "q = (0, 0, 1/9)", "equivalent_wavevectors": 2, "frequency_cm-1": 32, "speed_km_per_s": 5.6, "lifetime_ps": 33, "percent_of_heat": 2.2}, {"branch": 1, "at": "q = (0, 1/13, 0)", "equivalent_wavevectors": 2, "frequency_cm-1": 17, "speed_km_per_s": 2.8, "lifetime_ps": 110, "percent_of_heat": 2.1}, {"branch": 3, "at": "q = (0, 1/13, 1/9)", "equivalent_wavevectors": 4, "frequency_cm-1": 42, "speed_km_per_s": 4.9, "lifetime_ps": 19, "percent_of_heat": 1.8}, {"branch": 1, "at": "q = (1/5, 1/13, 0)", "equivalent_wavevectors": 4, "frequency_cm-1": 22, "speed_km_per_s": 2.9, "lifetime_ps": 54, "percent_of_heat": 1.6}, {"branch": 3, "at": "q = (1/5, 0, −1/9)", "equivalent_wavevectors": 2, "frequency_cm-1": 33, "speed_km_per_s": 4.8, "lifetime_ps": 32, "percent_of_heat": 1.4}, {"branch": 2, "at": "q = (1/5, 1/13, −1/9)", "equivalent_wavevectors": 4, "frequency_cm-1": 27, "speed_km_per_s": 3.1, "lifetime_ps": 42, "percent_of_heat": 1.4}, {"branch": 3, "at": "q = (0, 1/13, 0)", "equivalent_wavevectors": 2, "frequency_cm-1": 30, "speed_km_per_s": 4.9, "lifetime_ps": 24, "percent_of_heat": 1.4}], "heat_capacity_weighted_anharmonic_linewidth_percent_of_frequency": 2.3, "cubic_forces_at_classical_thermal_displacements_percent_of_harmonic": 16, "four_phonon_percent_of_heat_carrying_phonons_scattering": 6, "tunnelling_percent_of_conductivity": 5}, "ground_state": {"method": "r²SCAN", "program": "dft", "energy_above_hull_meV_per_atom": 0, "magnetic_order": "none"}, "notes_on_the_results": {"notes": ["The direction of the lowest principal value lies 25° from a.", "The conductivity would be 7% higher without four-phonon scattering, and 1% lower in the relaxation-time approximation.", "Our own correction for the longest sound waves, which phono3py's mesh samples poorly, gives 12% of the conductivity.", "The grains' walls are taken to scatter every phonon. The conductivity in grains includes 0.17 W/(m K) of tunnelling, which was calculated again with the walls' scattering added to the modes' widths. The values by axis within one grain include tunnelling.", "Tunnelling isn't calculated again for the mean values without four-phonon scattering and with one isotope of each element, but is held at 0.17 W/(m K).", "By the fitted force constants, the lowest optical mode at Γ is 80 cm⁻¹, with 98% of its kinetic energy on La; and the lowest mode of the waves that double the cell, at the zone-boundary point q = (1, 0, 0), is 55 cm⁻¹, moving the atoms mostly along b, with 93% of its kinetic energy on La. A mode can be low because its atoms are heavy, so these shares needn't show which atom is held most loosely.", "A separate calculation of its harmonic spectrum, by frozen waves, found no imaginary mode at its own wavevectors.", "The remaining notes are on the crystal's structure and ground state.", "At its size, the gap in r²SCAN is typically 20 to 40% too narrow, by our tests, and can be under half the real one."]}, "run_times": {"this_property": ["Drawing of randomly displaced supercells: 2 s on 4 vCPUs (AMD EPYC).", "r²SCAN single point, 92 runs: from 10 s (50 atoms, 6 k-points) to 44 s (50 atoms, 3×3×3 k-mesh) on 16 vCPUs (AMD EPYC), summing to 25 min.", "r²SCAN single point, 54 runs: from 19 s (30 atoms, 2×2×2 k-mesh) to 38 s (40 atoms, 2×2×2 k-mesh) on 4 vCPUs (AMD EPYC), summing to 26 min.", "r²SCAN DFPT permittivity and Born charges with their ground state (10 atoms, 128 k-points, further k-points of its own for the field's response): 42 s on 16 vCPUs (AMD EPYC).", "phono3py and FourPhonon, phonon Boltzmann transport with three-phonon scattering and randomly sampled four-phonon processes, after a fit of force constants to given forces (10 atoms, 1,170 three-phonon q-points): 6.0 min on 16 vCPUs (AMD EPYC).", "Together these used 10 vCPU-hours."]}}